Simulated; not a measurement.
{"formula": "K3ZnBr5", "space_group": "I4/mcm", "property": "band gap", "method": {"name": "HSE06, without phonons or spin–orbit coupling, but for the values that name the coupling", "program": "dft"}, "notes": ["Coordinates of k are in the reciprocal axes of the conventional cell."], "structure": {"cell": {"a": 8.735, "c": 14.628}, "sites": [["K", "4a", 0, 0, 0.25], ["K", "8h", 0.1555, 0.6555, 0], ["Zn", "4b", 0, 0.5, 0.25], ["Br", "4c", 0, 0, 0], ["Br", "16l", 0.1523, 0.6523, 0.351]], "relaxed_in": "r²SCAN+rVV10", "starting_structure": "a calculated one from the Alexandria database"}, "values": {"band_gap_eV": 4.71, "gap_type": "indirect", "valence_top_at": "zone-boundary point k = (0, 0, 1)", "conduction_bottom_at": "Γ", "least_direct_gap_eV": 4.89, "least_direct_gap_at": "Γ", "band_gap_with_spin_orbit_eV": 4.66}, "ground_state": {"method": "r²SCAN+rVV10", "program": "dft", "energy_above_hull_meV_per_atom": 7, "band_gap_eV": 4.07, "magnetic_order": "none"}, "notes_on_the_results": {"notes": ["The gap with spin–orbit coupling is HSE06's, less the 0.05 eV that the coupling takes from the gap in r²SCAN on this structure."], "on_the_method": {"known_error": "In our tests on ten ionic halides to which it gave 4 to 6 eV, HSE06 was 1.1 to 2.6 eV narrower than the measured band gap."}}, "run_times": {"this_property": ["HSE06 single point with band energies (18 atoms, 16 k-points, bands at 2 k-points): 52 s on 16 vCPUs (Intel Xeon).", "r²SCAN single point, 2 runs (18 atoms): 15 s (75 k-points) and 16 s (16 k-points) on 4 vCPUs (Intel Xeon).", "r²SCAN single point with band energies (18 atoms, 16 k-points, bands at 38 k-points): 9 s on 16 vCPUs (Intel Xeon).", "r²SCAN single point with band energies (18 atoms, 16 k-points, bands at 12 k-points): 25 s on 4 vCPUs (Intel Xeon).", "r²SCAN+SOC single point with band energies (18 atoms, 16 k-points, with a search for the band edges over many further k-points): 23 s on 16 vCPUs (Intel Xeon).", "Together these used 26 vCPU-minutes.", "Of these, the runs added for a study of the band edges with spin–orbit coupling (methods run: r²SCAN, r²SCAN+SOC) used 12 vCPU-minutes.", "A calculation may also rest on runs that weren't added for it."]}}